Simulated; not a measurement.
{"formula": "Sr6Bi2SbN", "space_group": "P2_1/c", "property": "Mössbauer parameters", "of": {"nucleus": "121Sb"}, "method": {"name": "r²SCAN+rVV10", "program": "dft", "known_error": "In our tests its isomer shifts missed 16 measured ones by 0.5 mm/s on average, and its quadrupole couplings missed 83 measured ones of various elements, three of them Sb's, by 10% in the median."}, "notes": ["The parameters are for atoms at rest. Velocities are for the γ ray of 37.13 keV. The coupling is eQVzz, for the ground level's tabulated quadrupole moment Q of −543 mb (Stone, IAEA, INDC(NDS)-0833, 2021).", "The isomer shift is against InSb, from the density at the nucleus by a straight line that is fitted to the measured shifts of 16 sites. In our tests that line put InSb itself at +0.47 mm/s, and not at zero. How well it ranks similar crystals hasn't been tested.", "Spin–orbit coupling is left out, which can move the gradients at and beside Bi and Sb. In our tests it moved some heavy elements' by next to nothing, and Bi's in Bi₂Se₃ by over half.", "Where the asymmetry is near 1, the signs and Vzz's axis say little.", "The remaining notes are on the crystal's structure and ground state.", "Without spin–orbit coupling, the gap in r²SCAN+rVV10 of a compound of Pb, Bi or Po can be far wider than the real one, as it is in PbTe and Bi₂Te₃.", "With spin–orbit coupling a gap in r²SCAN+rVV10 is usually too narrow, so it needn't be nearer the real one than the gap without."], "values": {"sites": {"Sb": {"isomer_shift_mm_per_s": 1.28, "quadrupole_coupling_mm_per_s": -2.72, "Vzz_1e21_V_per_m2": 6.2, "asymmetry": 0.85, "Vzz_axis": "at 55° to its shortest bond (to Sr)"}}}, "structure": {"cell": {"a": 7.754, "b": 8.151, "c": 13.561, "beta": 124.93}, "sites": [["Sr", "4e", 0.1713, 0.1754, 0.4526], ["Sr", "4e", 0.2774, 0.72, 0.4482], ["Sr", "4e", 0.3699, 0.0356, 0.2742], ["Bi", "4e", 0.2321, 0.0634, 0.7497], ["Sb", "2a", 0, 0, 0], ["N", "2d", 0.5, 0, 0.5]], "relaxed_in": "r²SCAN+rVV10", "starting_structure": "a calculated one from the Alexandria database"}, "ground_state": {"method": "r²SCAN+rVV10", "program": "dft", "energy_above_hull_meV_per_atom": 116, "magnetic_order": "none"}, "notes_on_the_results": {"notes": ["By Löwdin's projections, Sb's valence shell holds 1.44 s and 4.09 p electrons, of which the p orbital along the axis of Vzz holds 1.35 electrons, and the two across it 1.37 each on average. These counts move charge from anions to cations, so they compare only between sites with like neighbours, and to about 0.03 electron. In our tests an imbalance of under 0.2 electron followed the gradient poorly. In a few test crystals an s electron was worth about −19 mm/s of shift, and a p electron +1."]}, "run_times": {"this_property": ["r²SCAN+rVV10 single point with electric field gradients (20 atoms, 60 k-points): 21 s on 16 vCPUs (AMD EPYC).", "r²SCAN+rVV10 single point (20 atoms, 60 k-points): 28 s on 16 vCPUs (AMD EPYC).", "Together these used 13 vCPU-minutes."]}}